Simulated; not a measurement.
{"formula": "K2RuCl4F2", "space_group": "C2/m", "property": "magnetic ground state among collinear orders", "method": {"name": "r²SCAN", "program": "dft", "known_error": "On insulators without a U in our tests, it told rightly whether a magnet has a net moment or is an antiferromagnet in 124 of 135, missed measured ordered moments by 0.4 μB on average, and gave an order to 9 of 22 that really have none. Its competing phases and elements may have used any of our builds. Put on one zero, their energies agreed within 0.13 meV per atom in nine of ten, but about one magnetic run in fifty ended in another state."}, "notes": ["The moments are spins alone, and a site's is that within a sphere whose radius is about 0.4 of its atom's shortest bond. That holds only a third to three quarters of a 4d or 5d ion's spin."], "caution": "Some of these results are doubtful; see the notes after them.", "values": {"magnetic_order": "antiferromagnetic", "kind_of_order_is_decided_in_this_method": true, "net_moment_μB_per_formula_unit": 0.0, "site_moments_μB": {"Ru": [1.13, -1.13], "F": [0.12, -0.12]}, "list_of_orders": [{"order": "the ground state's order (spins opposed in all of the Ru–Ru pairs at 5.50 Å and all at 6.42 Å)", "energy_meV_per_magnetic_atom": -6.8}, {"order": "spins opposed in all of the Ru–Ru pairs at 5.50 Å and half at 6.42 Å", "energy_meV_per_magnetic_atom": -5.3}, {"order": "spins opposed in none of the Ru–Ru pairs at 5.50 Å and all at 6.42 Å", "energy_meV_per_magnetic_atom": -3.9}, {"order": "spins opposed in all of the Ru–Ru pairs at 5.50 Å and none at 6.42 Å", "energy_meV_per_magnetic_atom": -3.2}, {"order": "parallel spins", "energy_meV_per_magnetic_atom": 0}]}, "structure": {"cell": {"a": 10.804, "b": 6.932, "c": 5.502, "beta": 101.52}, "sites": [["K", "4i", 0.3314, 0, 0.6863], ["Ru", "2a", 0, 0, 0], ["Cl", "8j", 0.096, 0.2431, 0.8045], ["F", "4i", 0.1417, 0, 0.2664]], "relaxed_in": "r²SCAN", "starting_structure": "a calculated one from the Alexandria database"}, "ground_state": {"method": "r²SCAN", "program": "dft", "energy_above_hull_meV_per_atom": 15}, "notes_on_the_results": {"notes": ["By their coarse meshes of k-points, the list's energies can be several meV off.", "Spins are opposed in all of the Ru–Ru pairs at 5.50 Å and in all at 6.42 Å.", "This is the lowest state found from 11 collinear starts. The list's distances and energies, per Ru, are from rougher runs with fewer k-points, on the structure relaxed from parallel spins. With the full k-points, and relaxed only where that promised a gain, this state lies 6.8 meV per Ru below parallel spins. Relaxing this order promised next to no gain, so its structure is the one to which the parallel start relaxed. The list leaves out further states, from −2.2 up.", "Without a U, the gap in r²SCAN of a compound with moments on an open d shell can be several times too narrow.", "The ground state leaves out spin–orbit coupling, which is strong on Ru, and can change or remove the moments, and with them the order and any gap."]}}